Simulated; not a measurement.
{"formula": "SrYAgTe2Se", "space_group": "Cmcm", "property": "Seebeck coefficient against doping and temperature", "of": {"carriers": "holes"}, "method": {"name": "Boltzmann equation at a constant relaxation time, on HSE06's bands with spin–orbit coupling, as our own script fitted them to its levels and r²SCAN's", "program": "The DFT code and BoltzTraP2 26.3.1", "known_error": "In our only tests with gaps over 1 eV in r²SCAN, on three oxides and TiCoSb, whose gaps reach 2.2 eV, it fell short of all 14 measured coefficients, typically by a third. Our checks add no k-points between the lines that a note describes, so a value can occasionally be off by several times what they show, above all where many bands cross near an edge, as in a supercell."}, "notes": ["Each mass is that of one parabolic band with as many holes and the same conductivity or Seebeck coefficient.", "The values without an axis are for grains of all orientations side by side.", "While one sign of carrier conducts, the coefficient depends on how the relaxation time changes with energy, and not on its length. The second set of values has scattering in proportion to the density of states, which in doped crystals missed measurements by more, nearly always falling short, and sometimes had the wrong sign.", "Doping only moves the Fermi level in the static crystal's bands, which is crude at 10²¹ per cm³. Phonon drag and polarons are left out, and whether the crystal can be so doped or so heated isn't calculated.", "The remaining notes are on the crystal's structure and ground state.", "r²SCAN+rVV10 puts Cu's and Ag's filled d levels too high, so such a compound's gap is typically 0.6 to 1.1 eV too narrow, and can close.", "With spin–orbit coupling a gap in r²SCAN+rVV10 is usually too narrow, so it needn't be nearer the real one than the gap without."], "values": {"net_doping_per_cm3": [1e+18, 1e+19, 1e+20, 1e+21], "seebeck_coefficient_microvolt_per_K": {"300 K": [411, 228, 101, 25], "600 K": [538, 344, 171, 51], "900 K": [604, 407, 221, 77]}, "seebeck_coefficient_with_scattering_by_density_of_states_microvolt_per_K": {"300 K": [325, 144, 47, -1], "600 K": [443, 251, 100, 9], "900 K": [515, 320, 145, 21]}, "seebeck_coefficient_by_axis_microvolt_per_K": {"a": {"300 K": [398, 216, 97, 25], "600 K": [530, 337, 171, 51], "900 K": [602, 406, 222, 75]}, "b": {"300 K": [432, 248, 108, 22], "600 K": [553, 358, 178, 47], "900 K": [612, 414, 225, 73]}, "c": {"300 K": [410, 229, 93, 35], "600 K": [525, 330, 152, 66], "900 K": [587, 390, 204, 97]}}, "conductivity_over_relaxation_time_1e18_per_ohm_m_s": {"300 K": [0.06, 0.57, 4.9, 33], "600 K": [0.051, 0.5, 4.6, 33], "900 K": [0.045, 0.44, 4.2, 31]}, "conductivity_over_relaxation_time_by_axis_1e18_per_ohm_m_s": {"a": {"300 K": [0.096, 0.89, 6.8, 50], "600 K": [0.074, 0.72, 6.5, 48], "900 K": [0.064, 0.64, 6.0, 45]}, "b": {"300 K": [0.057, 0.56, 5.7, 41], "600 K": [0.056, 0.55, 5.5, 39], "900 K": [0.052, 0.52, 5.0, 37]}, "c": {"300 K": [0.028, 0.26, 2.3, 9.9], "600 K": [0.022, 0.22, 1.9, 10], "900 K": [0.018, 0.18, 1.6, 11]}}, "undoped_seebeck_coefficient_microvolt_per_K": {"600 K": 13, "900 K": -17}, "undoped_seebeck_coefficient_with_scattering_by_density_of_states_microvolt_per_K": {"600 K": -48, "900 K": -121}, "undoped_seebeck_coefficient_by_axis_microvolt_per_K": {"a": {"600 K": -91, "900 K": -124}, "b": {"600 K": 234, "900 K": 193}, "c": {"600 K": -83, "900 K": -84}}, "undoped_conductivity_over_relaxation_time_1e18_per_ohm_m_s": {"600 K": 5.8e-06, "900 K": 0.00093}, "undoped_conductivity_over_relaxation_time_by_axis_1e18_per_ohm_m_s": {"a": {"600 K": 9.1e-06, "900 K": 0.0015}, "b": {"600 K": 5.5e-06, "900 K": 0.00089}, "c": {"600 K": 2.7e-06, "900 K": 0.00041}}, "undoped_carriers_of_each_sign_per_cm3": {"600 K": 57000000000000.0, "900 K": 1e+16}, "fermi_level_below_the_valence_band_top_eV": {"300 K": [-0.05, 0.01, 0.12, 0.4], "600 K": [-0.18, -0.06, 0.09, 0.39], "900 K": [-0.33, -0.15, 0.05, 0.37]}, "conductivity_mass_in_electron_masses": {"300 K": [0.47, 0.49, 0.57, 0.84], "600 K": [0.56, 0.56, 0.61, 0.87], "900 K": [0.63, 0.63, 0.67, 0.91]}, "seebeck_mass_in_electron_masses": {"300 K": [0.53, 0.57, 0.78, 0.82], "600 K": [0.71, 0.72, 0.8, 0.86], "900 K": [0.78, 0.79, 0.82, 0.89]}, "highest_power_factor_over_relaxation_time_1e10_W_per_m_K2_s": {"300 K": 5.0, "600 K": 14, "900 K": 24}, "doping_at_that_power_factor_per_cm3": {"300 K": 1e+20, "600 K": 2e+20, "900 K": 3e+20}, "seebeck_coefficient_at_that_power_factor_microvolt_per_K": {"300 K": 94, "600 K": 132, "900 K": 147}, "with_a_coefficient_of_at_least_100_microvolt_per_K": {"highest_power_factor_over_relaxation_time_1e10_W_per_m_K2_s": {"300 K": 5.0}, "doping_at_that_power_factor_per_cm3": {"300 K": 1e+20}, "seebeck_coefficient_at_that_power_factor_microvolt_per_K": {"300 K": 101}}, "gap_of_these_bands_eV": 1.37}, "structure": {"cell": {"a": 4.375, "b": 14.471, "c": 10.811}, "sites": [["Ag", "4c", 0, 0.4767, 0.25], ["Sr", "4c", 0, 0.7384, 0.25], ["Y", "4a", 0, 0, 0], ["Te", "8f", 0, 0.3539, 0.0546], ["Se", "4c", 0, 0.0815, 0.25]], "relaxed_in": "r²SCAN+rVV10", "starting_structure": "a calculated one from the Open Quantum Materials Database"}, "ground_state": {"method": "r²SCAN+rVV10", "program": "dft", "energy_above_hull_meV_per_atom": 27, "magnetic_order": "none"}, "notes_on_the_results": {"notes": ["The bands are r²SCAN's, corrected by a fit to HSE06's own levels at 36 k-points. Near the edges the fit misses a point that is left out of it by about 2 meV, on average.", "The bands have a gap of 1.37 eV, against a gap of 1.06 eV in r²SCAN with spin–orbit coupling.", "Within 0.3 eV of their top, the valence bands have maxima at Γ (one valley) and at Γ (one valley, 0.07 eV lower).", "The sums count the calculated bands' states within 1.2 eV of the band edges, with BoltzTraP2's limit on the Fermi function's argument (fd._FD_XMAX) set to 60. For the second set, our script finds the mean squared velocity at each energy in bins of 0.005 meV, on up to eight randomly shifted k-meshes.", "BoltzTraP2 interpolated the bands from 326 k-points that symmetry leaves distinct, and misses further points near the edges by about 1 meV. The crystal's lattice planes lie up to 10.8 Å apart, so each k-point near a band edge was put on a line of 12 across the zone, at right angles to those planes. As a check, the sums were repeated with lines of half as many, and with a Fourier series that is smoother from one line to the next, each time with other random shifts. That changes the given tables of Seebeck coefficients and conductivities by 3% or less, with a coefficient's size taken as at least 86 μV/K and at most 500.", "The undoped values hang on the gap, and the coefficient above all on the assumption that electrons and holes have the same relaxation time. At 600 K the two sets disagree even in its sign, so the bands alone don't settle it. At 600 and 900 K they hold only for a perfect crystal, since a real one's defects can outnumber so few carriers. At 300 K so few carriers cross the gap that they aren't given.", "The highest power factor is sought among the dopings of 10¹⁷ to 10²¹ per cm³ that give the coefficient the carriers' own sign, and leave the Fermi level within 0.5 eV of the gap. At 300 K its coefficient is under 100 μV/K in size, so the carriers' own conduction of heat would leave a poor thermoelectric."]}, "run_times": {"this_property": ["r²SCAN single point, 2 runs (12 atoms): 15 s (48 k-points) and 19 s (120 k-points) on 4 vCPUs (AMD EPYC).", "r²SCAN single point with band energies (12 atoms, 48 k-points, bands at 52 k-points): 8 s on 16 vCPUs (AMD EPYC).", "r²SCAN single point with band energies (12 atoms, 48 k-points, bands at 8 k-points): 14 s on 4 vCPUs (AMD EPYC).", "r²SCAN+SOC single point with band energies, 5 runs (12 atoms, 48 k-points): from 21 s (bands at 15 k-points) to 76 s (bands at 74 k-points) on 16 vCPUs, summing to 3.6 min.", "Gaussian-process model of a hybrid's correction to the bands, 3 runs: 1 to 2 s each on 4 vCPUs (AMD EPYC), summing to 4 s.", "HSE06+SOC single point with band energies, 3 runs (12 atoms, 12 k-points, light settings): from 50 s to 1.9 min (both of those: bands at 9 k-points) on 32 vCPUs (Intel Xeon), summing to 3.8 min.", "r²SCAN+SOC single point with band energies, 3 runs (12 atoms, 48 k-points): from 45 s (bands at 65 k-points) to 71 s (bands at 66 k-points) on 16 vCPUs (Intel Xeon), summing to 2.8 min.", "BoltzTraP2, band interpolation and Boltzmann transport, 3 runs (12 atoms, 9 bands): from 10 s to 11 s (both of those: 326 irreducible k-points) on 4 vCPUs (AMD EPYC), summing to 32 s.", "BoltzTraP2, band interpolation and search for valleys (12 atoms, 9 bands, 136 irreducible k-points): 3 s on 4 vCPUs (AMD EPYC).", "Together these used 3.9 vCPU-hours."]}}